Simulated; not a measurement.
{"formula": "Cs3Bi2P3S12", "space_group": "P2_1/c", "property": "refractive index and optical absorption", "method": {"name": "r²SCAN+rVV10 by independent particles, moved to HSE06's gap, without excitons, local fields, phonons or spin–orbit coupling", "program": "dft", "known_error": "In our tests on 54 crystals with direct gaps over 1.2 eV, it missed the refractive index measured below the gap by 3% on average, while Abbe numbers were about a quarter too high, and absorption near the edge was often only half the measured."}, "notes": ["Local fields, which are strong in a molecule or a molecular ion, would lower the index most along its bonds, and can halve the birefringence. If p, d or f levels of Bi form a band edge, spin–orbit coupling mixes them, which can brighten a weak or forbidden transition, though not one that parity forbids, and can shrink the spread between polarisations.", "The onsets share the error of HSE06's gap. In our tests on 56 compounds of Tl, Pb or Bi, HSE06 without spin–orbit coupling missed the measured gap by 0.5 eV on average, and was usually too wide.", "The remaining notes are on the crystal's structure and ground state.", "Without spin–orbit coupling, the gap in r²SCAN+rVV10 of a compound of Pb, Bi or Po can be far wider than the real one, as it is in PbTe and Bi₂Te₃.", "With spin–orbit coupling a gap in r²SCAN+rVV10 is usually too narrow, so it needn't be nearer the real one than the gap without."], "caution": "Some of these results are doubtful; see the notes after them.", "values": {"refractive_index_at_long_wavelengths": 2.31, "electronic_permittivity": 5.32, "refractive_index_at_589_nm": 2.45, "refractive_index_at_589_nm_by_polarisation": {"at 5° from c": 2.38, "along b": 2.45, "nearly perpendicular to the bc plane": 2.5}, "birefringence_at_long_wavelengths": 0.084, "birefringence_at_589_nm": 0.117, "abbe_number": 12, "onset_of_direct_absorption_at_1_per_μm_eV": 3.16, "onset_above_band_gap_eV": 0.35, "onset_of_direct_absorption_at_10_per_μm_eV": 3.56, "direct_absorption_at_589_nm_per_μm": 0, "efficiency_of_an_ideal_solar_cell_0.5_μm_thick_by_direct_absorption_percent": 2.9}, "structure": {"cell": {"a": 17.996, "b": 6.786, "c": 18.664, "beta": 97.58}, "sites": [["Cs", "4e", 0.1036, 0.2356, 0.4909], ["Cs", "4e", 0.2349, 0.7155, 0.6325], ["Cs", "4e", 0.376, 0.2505, 0.3103], ["Bi", "4e", 0.07, 0.7006, 0.292], ["Bi", "4e", 0.4018, 0.6861, 0.5083], ["P", "4e", 0.1209, 0.2087, 0.6977], ["P", "4e", 0.2211, 0.7439, 0.9212], ["P", "4e", 0.4625, 0.2561, 0.1075], ["S", "4e", 0.0565, 0.5238, 0.1523], ["S", "4e", 0.0646, 0.0343, 0.1657], ["S", "4e", 0.1101, 0.7384, 0.4398], ["S", "4e", 0.1168, 0.1734, 0.8078], ["S", "4e", 0.2229, 0.2133, 0.6685], ["S", "4e", 0.2181, 0.687, 0.8128], ["S", "4e", 0.2709, 0.0073, 0.9522], ["S", "4e", 0.2779, 0.5285, 0.9791], ["S", "4e", 0.4194, 0.0112, 0.1496], ["S", "4e", 0.4239, -0.0115, 0.6413], ["S", "4e", 0.4217, 0.7487, 0.3684], ["S", "4e", 0.441, 0.2276, 0.9948]], "relaxed_in": "r²SCAN+rVV10", "starting_structure": "a calculated one from the Materials Project"}, "ground_state": {"method": "r²SCAN+rVV10", "program": "dft", "energy_above_hull_meV_per_atom": 0, "magnetic_order": "none"}, "notes_on_the_results": {"notes": ["Every transition is moved up by 0.63 eV, which makes the least direct gap 2.98 eV, as in HSE06. The band gap in HSE06 is 2.80 eV, and without phonons nothing is absorbed between the two.", "The transition across r²SCAN+rVV10's least direct gap, at Γ, is weak: its Kane energy 2|p|²/m is 0.03 eV, as a mean over polarisations. That is summed over the 2 transitions within about 0.03 eV of the lowest. The first transition at that point whose mean Kane energy is 1 eV or more lies 0.58 eV higher.", "Some polarisation reaches 1 per μm at 3.12 eV, and at 3.26 eV all of them do, a spread of 0.13 eV. The first polarisation lies along b and the last perpendicular to the ab plane, 90° apart. In between, the strongest absorption falls back to 1.8 per μm, at 3.20 eV.", "Up to 10 eV, the mean ε₂, smoothed by 0.1 eV, has peaks of 6.6 at 4.5 eV and 5.9 at 7.8 eV.", "Sunlight (AM1.5G) offers 3.1 mA/cm² above the band gap of 2.80 eV, of which a film 500 nm thick on a mirror, with no reflection at its front, absorbs 1.3 by direct transitions. With only the radiative loss of a perfect absorber with that gap, a film's efficiency would be 2.9%.", "Spin–orbit coupling, which is left out, narrows the least direct gap by 0.54 eV, and may move the onsets by as much. The Abbe number would be lower, with the edge so near to blue light. A solar cell's efficiency could be far from this one.", "The remaining notes are on the crystal's structure and ground state.", "The ground state's band edges weren't searched for again with spin–orbit coupling, so its gap with that may be too wide."]}, "run_times": {"this_property": ["HSE06 single point with band energies (80 atoms, 3 k-points, bands at 3 k-points): 1.9 min on 32 vCPUs (Intel Xeon).", "r²SCAN+rVV10 single point with independent-particle optics (80 atoms, 8 k-points, 685 bands, k·p interpolation between the k-points): 6.1 min on 16 vCPUs (Intel Xeon).", "r²SCAN+rVV10 single point with independent-particle optics (80 atoms, 8 k-points, 1 k-point for the optics, 144 empty bands): 90 s on 16 vCPUs (AMD EPYC).", "Together these used 3.0 vCPU-hours."]}}